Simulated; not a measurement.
{"series": "The ions of BMeₙ(NMe2), in the gas", "what_changes": "the number of Me ligands, n", "about": "These values are gathered from the members' own records, and the series may have further members that aren't given here. A pair of members is compared in the methods that have both. The methods disagree on it if two put it in opposite orders, each by more than any stated margin, and it's otherwise too close to tell if one is within that margin. Signs are counted likewise. A percentage is null where the mean size is within the margin. Agreement between methods doesn't show that they're right.", "quantities": [{"quantity": "the vertical ionisation energy, in eV", "methods_and_checks": ["Single points in PySCF, in a triple-zeta basis with diffuse functions (quadruple zeta for CCSD(T)), on ωB97X-D3(BJ) structures, with a shared spin–orbit shift and, unless the value is vertical, zero-point energy. A member may never have been made. The check that follows covers only the members that are marked as within it. On 58 measured vertical ionisation energies of main-group molecules (all closed-shell, and mostly halides, hydrides and organics), ωB97M-V is off by a mean of 0.14 eV (1.3%), which passes the limit of 3% that was set beforehand, as do its trends."], "members": [{"member": "B(NMe2)", "note": "It's within the check.", "ωB97M-V": 8.56, "PBE0-D3(BJ)": 8.27, "r²SCAN-D4": 8.13, "B2GP-PLYP-D3(BJ)": 8.33, "CCSD(T)": 8.53}, {"member": "BMe(NMe2)", "ωB97M-V": 6.84, "PBE0-D3(BJ)": 7.05, "r²SCAN-D4": 7.11, "B2GP-PLYP-D3(BJ)": 6.93, "CCSD(T)": 6.97}, {"member": "BMe2(NMe2)", "note": "It's within the check.", "ωB97M-V": 8.98, "PBE0-D3(BJ)": 8.82, "r²SCAN-D4": 8.71, "B2GP-PLYP-D3(BJ)": 9.0, "CCSD(T)": 9.13}], "agreement": {"margin": 0.05, "all methods": {"on_each_member's_sign": {"agree": 3, "disagree": 0}, "on_each_pair's_order": {"agree": 3, "disagree": 0}}, "PBE0-D3(BJ) against ωB97M-V": {"on_each_member's_sign": {"agree": 3, "disagree": 0}, "on_each_pair's_order": {"agree": 3, "disagree": 0}, "mean_difference": -0.08, "mean_absolute_difference_as_percent_of_the_mean_size": 2.7, "mean_absolute_difference_in_changes_between_members_as_percent_of_their_mean_size": 23.4}, "r²SCAN-D4 against ωB97M-V": {"on_each_member's_sign": {"agree": 3, "disagree": 0}, "on_each_pair's_order": {"agree": 3, "disagree": 0}, "mean_difference": -0.143, "mean_absolute_difference_as_percent_of_the_mean_size": 4.0, "mean_absolute_difference_in_changes_between_members_as_percent_of_their_mean_size": 32.7}, "B2GP-PLYP-D3(BJ) against ωB97M-V": {"on_each_member's_sign": {"agree": 3, "disagree": 0}, "on_each_pair's_order": {"agree": 3, "disagree": 0}, "mean_difference": -0.04, "mean_absolute_difference_as_percent_of_the_mean_size": 1.4, "mean_absolute_difference_in_changes_between_members_as_percent_of_their_mean_size": 15.0}, "CCSD(T) against ωB97M-V": {"on_each_member's_sign": {"agree": 3, "disagree": 0}, "on_each_pair's_order": {"agree": 3, "disagree": 0}, "mean_difference": 0.0833, "mean_absolute_difference_as_percent_of_the_mean_size": 1.3, "mean_absolute_difference_in_changes_between_members_as_percent_of_their_mean_size": 8.4}}}, {"quantity": "the adiabatic ionisation energy, in eV", "methods_and_checks": ["Single points in PySCF, in a triple-zeta basis with diffuse functions (quadruple zeta for CCSD(T)), on ωB97X-D3(BJ) structures, with a shared spin–orbit shift and, unless the value is vertical, zero-point energy. A member may never have been made. Each ion has the lowest form that any start reached. Other isomers weren't searched for, and may lie lower. The check that follows covers only the members that are marked as within it. On 34 measured adiabatic ionisation energies of main-group molecules (mostly small hydrides, halides and alkyls, and none of Ga, In, Sn or Zn), ωB97M-V is off by a mean of 0.16 eV (1.6%), which passes the limit of 3% that was set beforehand, as do its trends."], "members": [{"member": "B(NMe2)", "ωB97M-V": 8.43, "PBE0-D3(BJ)": 8.16, "r²SCAN-D4": 8.02, "B2GP-PLYP-D3(BJ)": 8.2, "CCSD(T)": 8.42}, {"member": "BMe(NMe2)", "ωB97M-V": 5.53, "PBE0-D3(BJ)": 5.74, "r²SCAN-D4": 5.8, "B2GP-PLYP-D3(BJ)": 5.6, "CCSD(T)": 5.7}, {"member": "BMe2(NMe2)", "ωB97M-V": 8.38, "PBE0-D3(BJ)": 8.21, "r²SCAN-D4": 8.07, "B2GP-PLYP-D3(BJ)": 8.37, "CCSD(T)": 8.51}], "agreement": {"margin": 0.05, "all methods": {"on_each_member's_sign": {"agree": 3, "disagree": 0}, "on_each_pair's_order": {"agree": 2, "disagree": 0, "too_close_to_tell": 1}}, "PBE0-D3(BJ) against ωB97M-V": {"on_each_member's_sign": {"agree": 3, "disagree": 0}, "on_each_pair's_order": {"agree": 2, "disagree": 0, "too_close_to_tell": 1}, "mean_difference": -0.0767, "mean_absolute_difference_as_percent_of_the_mean_size": 2.9, "mean_absolute_difference_in_changes_between_members_as_percent_of_their_mean_size": 16.6}, "r²SCAN-D4 against ωB97M-V": {"on_each_member's_sign": {"agree": 3, "disagree": 0}, "on_each_pair's_order": {"agree": 2, "disagree": 0, "too_close_to_tell": 1}, "mean_difference": -0.15, "mean_absolute_difference_as_percent_of_the_mean_size": 4.4, "mean_absolute_difference_in_changes_between_members_as_percent_of_their_mean_size": 23.4}, "B2GP-PLYP-D3(BJ) against ωB97M-V": {"on_each_member's_sign": {"agree": 3, "disagree": 0}, "on_each_pair's_order": {"agree": 2, "disagree": 0, "too_close_to_tell": 1}, "mean_difference": -0.0567, "mean_absolute_difference_as_percent_of_the_mean_size": 1.4, "mean_absolute_difference_in_changes_between_members_as_percent_of_their_mean_size": 10.3}, "CCSD(T) against ωB97M-V": {"on_each_member's_sign": {"agree": 3, "disagree": 0}, "on_each_pair's_order": {"agree": 2, "disagree": 0, "too_close_to_tell": 1}, "mean_difference": 0.0967, "mean_absolute_difference_as_percent_of_the_mean_size": 1.4, "mean_absolute_difference_in_changes_between_members_as_percent_of_their_mean_size": 6.2}}}, {"quantity": "the peak of the total cross section for ionisation by electrons, in Å²", "methods_and_checks": ["The binary-encounter-Bethe (BEB) model, on PySCF's Hartree–Fock orbitals with its threshold moved to DFT's ionisation energy, or on G₀W₀'s levels from ωB97X-D3(BJ). Both have core potentials beyond Ne. On 13 measured peak cross sections of main-group molecules (etchants, CO2 and halides of Si, Ga, Ge and Sn), BEB on Hartree–Fock's levels is off by a mean of 1.54 Å² (20.6%), and it misses the limits that were set beforehand (20% in values, 50% in their differences, and 85% of those with the right sign). On those 13, BEB on G₀W₀'s levels is off by 22.7%, and misses the limits too. On 7 more (alcohols, oxides of nitrogen and C2H2), which are too few to judge, the two are off by 12.5% and 20.6%, or 16.1% and 19.5% with a rough value for SiMe4."], "members": [{"member": "B(NMe2)", "BEB on Hartree–Fock's levels": 9.39, "BEB on G₀W₀'s levels": 10.1}, {"member": "BMe(NMe2)", "BEB on Hartree–Fock's levels": 12.7, "BEB on G₀W₀'s levels": 13.8}, {"member": "BMe2(NMe2)", "BEB on Hartree–Fock's levels": 15.4, "BEB on G₀W₀'s levels": 17.0}], "agreement": {"BEB on G₀W₀'s levels against BEB on Hartree–Fock's levels": {"on_each_member's_sign": {"agree": 3, "disagree": 0}, "on_each_pair's_order": {"agree": 3, "disagree": 0}, "mean_difference": 1.14, "mean_absolute_difference_as_percent_of_the_mean_size": 9.1, "mean_absolute_difference_in_changes_between_members_as_percent_of_their_mean_size": 14.8}}}, {"quantity": "the mean static electronic polarisability, in Å³", "methods_and_checks": ["ωB97M-V without its VV10 term, in PySCF, with all electrons in x2c-TZVPPall and diffuse functions. The polarisability is the electronic part alone, from the dipole in small static fields. The check that follows covers only the members that are marked as within it. On 16 measured polarisabilities (of hydrides, halides, three metallocenes and OsO4), ωB97M-V is off by a mean of 0.31 Å³ (3.6%), which passes the limit of 6% that was set beforehand, as do its trends."], "members": [{"member": "B(NMe2)", "ωB97M-V": 8.22}, {"member": "BMe(NMe2)", "ωB97M-V": 10.2}, {"member": "BMe2(NMe2)", "ωB97M-V": 11.3}]}]}